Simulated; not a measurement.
{"series": "Loss of NEt2 from Ti(NEt2)Z3 as a radical, in the gas", "what_changes": "the ligand Z, which stays", "about": "These values are gathered from the members' own records, and the series may have further members that aren't given here. A pair of members is compared in the methods that have both. The methods disagree on it if two put it in opposite orders, each by more than any stated margin, and it's otherwise too close to tell if one is within that margin. Signs are counted likewise. A percentage is null where the mean size is within the margin. Agreement between methods doesn't show that they're right.", "quantities": [{"quantity": "the reaction's enthalpy at 298 K, in kJ/mol", "methods_and_checks": ["Single points, in Gaussian bases, on PBE0-D3(BJ) structures, with shared vibrational and spin–orbit terms. CCSD(T) is in a triple-zeta basis, with MP2's correction to quadruple zeta. A member may never have been made. The check that follows covers only the members that are marked as within it. On 30 measured transition metals' bond enthalpies (nearly all to F, Cl or methyl, and none of them to Zr or Hf), ωB97M-V is off by a mean of 18 kJ/mol (4.8%), and passes the marks that were set beforehand."], "members": [{"member": "TiCl3(NEt2) (Z = Cl)", "note": "ωB97M-V's reaction energy is 44 kJ/mol below CCSD(T)'s 337 (both electronic), so the main value is unsure.", "ωB97M-V": 279.7, "PBE0-D3(BJ)": 289.1, "r²SCAN-D4": 307.0, "ωB97M(2)": 317.0, "CCSD(T)": 323.6}, {"member": "Ti(NMe2)3(NEt2) (Z = NMe2, dimethylamido)", "note": "ωB97M-V's reaction energy is 36 kJ/mol below CCSD(T)'s 360 (both electronic), so the main value is unsure.", "ωB97M-V": 312.2, "PBE0-D3(BJ)": 311.5, "r²SCAN-D4": 317.6, "ωB97M(2)": 338.6, "CCSD(T)": 348.6}, {"member": "Ti(NEt2)4 (Z = NEt2, diethylamido)", "ωB97M-V": 309.8, "PBE0-D3(BJ)": 308.4, "r²SCAN-D4": 313.2, "ωB97M(2)": 335.4}, {"member": "Ti(NEt2)(OMe)3 (Z = OMe, methoxo)", "note": "ωB97M-V's reaction energy is 30 kJ/mol below CCSD(T)'s 315 (both electronic), so the main value is unsure.", "ωB97M-V": 273.5, "PBE0-D3(BJ)": 276.9, "r²SCAN-D4": 290.3, "ωB97M(2)": 295.3, "CCSD(T)": 303.9}], "agreement": {"margin": 4.0, "all methods": {"on_each_member's_sign": {"agree": 4, "disagree": 0}, "on_each_pair's_order": {"agree": 5, "disagree": 0, "too_close_to_tell": 1}}, "PBE0-D3(BJ) against ωB97M-V": {"on_each_member's_sign": {"agree": 4, "disagree": 0}, "on_each_pair's_order": {"agree": 5, "disagree": 0, "too_close_to_tell": 1}, "mean_difference": 2.67, "mean_absolute_difference_as_percent_of_the_mean_size": 1.3, "mean_absolute_difference_in_changes_between_members_as_percent_of_their_mean_size": 25.0}, "r²SCAN-D4 against ωB97M-V": {"on_each_member's_sign": {"agree": 4, "disagree": 0}, "on_each_pair's_order": {"agree": 5, "disagree": 0, "too_close_to_tell": 1}, "mean_difference": 13.2, "mean_absolute_difference_as_percent_of_the_mean_size": 4.5, "mean_absolute_difference_in_changes_between_members_as_percent_of_their_mean_size": 56.8}, "ωB97M(2) against ωB97M-V": {"on_each_member's_sign": {"agree": 4, "disagree": 0}, "on_each_pair's_order": {"agree": 5, "disagree": 0, "too_close_to_tell": 1}, "mean_difference": 27.8, "mean_absolute_difference_as_percent_of_the_mean_size": 9.5, "mean_absolute_difference_in_changes_between_members_as_percent_of_their_mean_size": 32.4}, "CCSD(T) against ωB97M-V": {"on_each_member's_sign": {"agree": 3, "disagree": 0}, "on_each_pair's_order": {"agree": 3, "disagree": 0}, "mean_difference": 36.9, "mean_absolute_difference_as_percent_of_the_mean_size": 12.8, "mean_absolute_difference_in_changes_between_members_as_percent_of_their_mean_size": 34.9}}}, {"quantity": "the length of the bond that breaks, in Å", "methods_and_checks": ["Relaxed in PBE0-D3(BJ), in the DFT code. On 33 measured gas-phase bond lengths, PBE0-D3(BJ) is off by a mean of 0.009 Å (0.5%), and passes the marks that were set beforehand."], "members": [{"member": "TiCl3(NEt2) (Z = Cl)", "PBE0-D3(BJ)": 1.82}, {"member": "Ti(NMe2)3(NEt2) (Z = NMe2, dimethylamido)", "PBE0-D3(BJ)": 1.9}, {"member": "Ti(NEt2)4 (Z = NEt2, diethylamido)", "PBE0-D3(BJ)": 1.918}, {"member": "Ti(NEt2)(OMe)3 (Z = OMe, methoxo)", "PBE0-D3(BJ)": 1.881}]}]}